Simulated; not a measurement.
{"material": "amorphous Ta₀.₇Mg₀.₃O₂.₀₅ on GaN", "family": "amorphous insulators on GaN and silicon carbide", "design": {"channel": "GaN", "host": "Ta", "guest": "Mg", "share": 0.3, "nitrogen": 0}, "what": "one periodic stack of amorphous Ta₀.₇Mg₀.₃O₂.₀₅ and GaN(0001), with two interfaces", "formula": "Ga120Mg11Ta26H18N120O85", "method": "Quenched from the melt with the learned potential PET-MAD, and partly relaxed in r²SCAN with the channel's inner planes held. The barriers use this stack's line-up, HSE06 edges for the channel, and dielectric-dependent PBE0 edges for the vibrating glass. The channel is two mirrored halves, whose backs are capped with hydrogen and face each other across a gap.", "check_against_measurements": {"summary": "Barriers for holes were compared with 18 photoemission values from three groups, mostly of simple oxides on GaN. A change of insulator within one group's values was 0.63 eV off, against 1.03 eV for predicting no change, but among the metal oxides alone it was hardly better than predicting no change. Barriers for electrons failed the same check (1.6 eV off, no better than no change), and oxynitrides, the interface's own dipole and the other properties are unchecked.", "properties": {"barrier for holes": {"bar": "missed, with an error in a change of 0.63 eV, where 0.5 was allowed and predicting no change gives 1.03", "least_change_taken_as_resolved": "0.65 eV"}}, "failed": {"barrier for electrons": "an error in a change of 1.63 eV, against a bar of 0.50 and 1.60 for predicting no change"}}, "known_limit": "Against 12 measured cases on GaN and SiC, ten of this method's conduction edges were within about 0.8 eV, as often high as low. MgO's was about 3 eV too low, and that of an oxide of Al and Ti 1.5 eV too high. So a change in the barrier for electrons between insulators was no better than predicting none.", "caveats": ["By our own rule, a cell is partly crystallised if its cations' strongest Bragg peak is over half a perfect crystal's. Glassy ones have 0.15 to 0.4 of it, and some lie between.", "The hybrid's gaps of these glasses can miss those of real films by about 2 eV either way. Silica's is 9.9 eV against a measured 8.9 (Afanas'ev and Stesmans, 2000), and MgO's barriers on GaN are 2.3 eV for holes and 0.1 for electrons, against a measured 1.2 and 2.8 (Supardan and colleagues, 2019)."], "against_photoemission": "This very pair wasn't compared. In the check's Ta₂O₅ on GaN, the insulator's conduction edge over the channel's valence edge is 0.78 eV above one group's measured value, and the barrier for holes is 0.44 eV above one group's measured value. This design may miss by another amount.", "quench_ps": 13.8, "partly_crystallised": false, "strongest_bragg_peak_of_the_cations": 0.329, "barriers_ev": {"electrons": 1.81, "holes": 1.003}, "r2scan_gap_at_one_k_point_ev": 2.312, "largest_force_left_ev_angstrom": 0.048, "structure_from_learned_potential": {"lattice_angstrom": [[9.567, 5.524, 0.0], [-9.567, 5.524, 0.0], [0.0, 0.0, 47.424]], "sites_fractional": [["Ga", 0.0031, 0.4986, 0.591], ["Ga", 0.1714, 0.8332, 0.5906], ["Ga", 0.0003, 0.0008, 0.5903], ["Ga", 0.1675, 0.3297, 0.5926], ["Ga", 0.3333, 0.6654, 0.5899], ["Ga", 0.3347, 0.1649, 0.5902], ["Ga", 0.4984, 0.4968, 0.5926], ["Ga", 0.6671, 0.8306, 0.5897], ["Ga", 0.5009, 0.9974, 0.5918], ["Ga", 0.6628, 0.329, 0.5893], ["Ga", 0.8362, 0.6691, 0.5896], ["Ga", 0.8379, 0.1669, 0.592], ["N", 0.1649, 0.6645, 0.5772], ["N", 0.336, 0.9992, 0.5773], ["N", 0.1676, 0.1656, 0.5775], ["N", 0.3324, 0.4973, 0.5786], ["N", 0.5017, 0.8323, 0.5774], ["N", 0.5007, 0.334, 0.577], ["N", 0.6659, 0.6616, 0.578], ["N", 0.8325, 0.9989, 0.5775], ["N", 0.6696, 0.1647, 0.5788], ["N", 0.8336, 0.4985, 0.5784], ["N", 0.0032, 0.8342, 0.5779], ["N", 0.0037, 0.3334, 0.5783], ["Ga", 0.1662, 0.6663, 0.5364], ["Ga", 0.3339, 0.0001, 0.5366], ["Ga", 0.167, 0.167, 0.5367], ["Ga", 0.333, 0.4991, 0.5372], ["Ga", 0.5002, 0.8336, 0.5365], ["Ga", 0.4999, 0.3339, 0.5364], ["Ga", 0.6658, 0.6652, 0.5367], ["Ga", 0.8333, 0.0002, 0.5366], ["Ga", 0.6671, 0.1657, 0.537], ["Ga", 0.8337, 0.4998, 0.5367], ["Ga", 0.001, 0.8339, 0.5366], ["Ga", 0.0009, 0.3333, 0.537], ["N", 0.0, 0.5, 0.5234], ["N", 0.1667, 0.8333, 0.5234], ["N", 0.0, 0.0, 0.5234], ["N", 0.1667, 0.3333, 0.5234], ["N", 0.3333, 0.6667, 0.5234], ["N", 0.3333, 0.1667, 0.5234], ["N", 0.5, 0.5, 0.5234], ["N", 0.6667, 0.8333, 0.5234], ["N", 0.5, 0.0, 0.5234], ["N", 0.6667, 0.3333, 0.5234], ["N", 0.8333, 0.6667, 0.5234], ["N", 0.8333, 0.1667, 0.5234], ["Ga", 0.0, 0.5, 0.4821], ["Ga", 0.1667, 0.8333, 0.4821], ["Ga", 0.0, 0.0, 0.4821], ["Ga", 0.1667, 0.3333, 0.4821], ["Ga", 0.3333, 0.6667, 0.4821], ["Ga", 0.3333, 0.1667, 0.4821], ["Ga", 0.5, 0.5, 0.4821], ["Ga", 0.6667, 0.8333, 0.4821], ["Ga", 0.5, 0.0, 0.4821], ["Ga", 0.6667, 0.3333, 0.4821], ["Ga", 0.8333, 0.6667, 0.4821], ["Ga", 0.8333, 0.1667, 0.4821], ["N", 0.1667, 0.6667, 0.4686], ["N", 0.3333, 1.0, 0.4686], ["N", 0.1667, 0.1667, 0.4686], ["N", 0.3333, 0.5, 0.4686], ["N", 0.5, 0.8333, 0.4686], ["N", 0.5, 0.3333, 0.4686], ["N", 0.6667, 0.6667, 0.4686], ["N", 0.8333, 1.0, 0.4686], ["N", 0.6667, 0.1667, 0.4686], ["N", 0.8333, 0.5, 0.4686], ["N", 0.0, 0.8333, 0.4686], ["N", 1.0, 0.3333, 0.4686], ["Ga", 0.1667, 0.6667, 0.4273], ["Ga", 0.3333, 1.0, 0.4273], ["Ga", 0.1667, 0.1667, 0.4273], ["Ga", 0.3333, 0.5, 0.4273], ["Ga", 0.5, 0.8333, 0.4273], ["Ga", 0.5, 0.3333, 0.4273], ["Ga", 0.6667, 0.6667, 0.4273], ["Ga", 0.8333, 1.0, 0.4273], ["Ga", 0.6667, 0.1667, 0.4273], ["Ga", 0.8333, 0.5, 0.4273], ["Ga", 0.0, 0.8333, 0.4273], ["Ga", 1.0, 0.3333, 0.4273], ["N", 0.0, 0.5, 0.4138], ["N", 0.1667, 0.8333, 0.4138], ["N", 0.0, 0.0, 0.4138], ["N", 0.1667, 0.3333, 0.4138], ["N", 0.3333, 0.6667, 0.4138], ["N", 0.3333, 0.1667, 0.4138], ["N", 0.5, 0.5, 0.4138], ["N", 0.6667, 0.8333, 0.4138], ["N", 0.5, 0.0, 0.4138], ["N", 0.6667, 0.3333, 0.4138], ["N", 0.8333, 0.6667, 0.4138], ["N", 0.8333, 0.1667, 0.4138], ["Ga", 0.0, 0.5, 0.3726], ["Ga", 0.1667, 0.8333, 0.3726], ["Ga", 0.0, 0.0, 0.3726], ["Ga", 0.1667, 0.3333, 0.3726], ["Ga", 0.3333, 0.6667, 0.3726], ["Ga", 0.3333, 0.1667, 0.3726], ["Ga", 0.5, 0.5, 0.3726], ["Ga", 0.6667, 0.8333, 0.3726], ["Ga", 0.5, 0.0, 0.3726], ["Ga", 0.6667, 0.3333, 0.3726], ["Ga", 0.8333, 0.6667, 0.3726], ["Ga", 0.8333, 0.1667, 0.3726], ["N", 0.1667, 0.6667, 0.3591], ["N", 0.3333, 1.0, 0.3591], ["N", 0.1667, 0.1667, 0.3591], ["N", 0.3333, 0.5, 0.3591], ["N", 0.5, 0.8333, 0.3591], ["N", 0.5, 0.3333, 0.3591], ["N", 0.6667, 0.6667, 0.3591], ["N", 0.8333, 1.0, 0.3591], ["N", 0.6667, 0.1667, 0.3591], ["N", 0.8333, 0.5, 0.3591], ["N", 0.0, 0.8333, 0.3591], ["N", 1.0, 0.3333, 0.3591], ["H", 0.3333, 1.0, 0.3376], ["H", 0.1667, 0.1667, 0.3376], ["H", 0.3333, 0.5, 0.3376], ["H", 0.5, 0.8333, 0.3376], ["H", 0.6667, 0.6667, 0.3376], ["H", 0.6667, 0.1667, 0.3376], ["H", 0.8333, 0.5, 0.3376], ["H", 0.0, 0.8333, 0.3376], ["H", 1.0, 0.3333, 0.3376], ["Ga", 0.9987, 0.4978, 0.0011], ["Ga", 0.1661, 0.8363, 0.0002], ["Ga", 0.999, 0.0019, 0.0018], ["Ga", 0.168, 0.3294, 0.9985], ["Ga", 0.334, 0.6683, 0.0028], ["Ga", 0.3309, 0.1635, 0.0009], ["Ga", 0.5006, 0.5079, 0.0], ["Ga", 0.6705, 0.8367, 0.0005], ["Ga", 0.5007, 0.0019, 0.0018], ["Ga", 0.6682, 0.3371, 0.0003], ["Ga", 0.834, 0.6692, 0.9991], ["Ga", 0.8363, 0.1706, 0.9991], ["N", 0.1656, 0.6685, 0.0133], ["N", 0.3322, 0.9978, 0.0145], ["N", 0.1658, 0.166, 0.0147], ["N", 0.3309, 0.4987, 0.0136], ["N", 0.5019, 0.8354, 0.0144], ["N", 0.4999, 0.3367, 0.0121], ["N", 0.6701, 0.67, 0.0141], ["N", 0.8328, 0.0047, 0.0137], ["N", 0.669, 0.1709, 0.0134], ["N", 0.834, 0.5032, 0.0138], ["N", 0.9999, 0.8336, 0.0139], ["N", 0.0043, 0.3337, 0.0134], ["Ga", 0.1662, 0.6671, 0.0548], ["Ga", 0.3328, 0.9994, 0.0552], ["Ga", 0.1665, 0.1669, 0.0551], ["Ga", 0.3326, 0.4987, 0.0548], ["Ga", 0.5009, 0.8339, 0.0552], ["Ga", 0.5002, 0.334, 0.0542], ["Ga", 0.6676, 0.6672, 0.0548], ["Ga", 0.8331, 0.0009, 0.0548], ["Ga", 0.6678, 0.1677, 0.0547], ["Ga", 0.8335, 0.5009, 0.0548], ["Ga", 0.9998, 0.8329, 0.0548], ["Ga", 0.001, 0.3329, 0.0545], ["N", 0.0, 0.5, 0.0683], ["N", 0.1667, 0.8333, 0.0683], ["N", 0.0, 0.0, 0.0683], ["N", 0.1667, 0.3333, 0.0683], ["N", 0.3333, 0.6667, 0.0683], ["N", 0.3333, 0.1667, 0.0683], ["N", 0.5, 0.5, 0.0683], ["N", 0.6667, 0.8333, 0.0683], ["N", 0.5, 0.0, 0.0683], ["N", 0.6667, 0.3333, 0.0683], ["N", 0.8333, 0.6667, 0.0683], ["N", 0.8333, 0.1667, 0.0683], ["Ga", 0.0, 0.5, 0.1095], ["Ga", 0.1667, 0.8333, 0.1095], ["Ga", 0.0, 0.0, 0.1095], ["Ga", 0.1667, 0.3333, 0.1095], ["Ga", 0.3333, 0.6667, 0.1095], ["Ga", 0.3333, 0.1667, 0.1095], ["Ga", 0.5, 0.5, 0.1095], ["Ga", 0.6667, 0.8333, 0.1095], ["Ga", 0.5, 0.0, 0.1095], ["Ga", 0.6667, 0.3333, 0.1095], ["Ga", 0.8333, 0.6667, 0.1095], ["Ga", 0.8333, 0.1667, 0.1095], ["N", 0.1667, 0.6667, 0.123], ["N", 0.3333, 1.0, 0.123], ["N", 0.1667, 0.1667, 0.123], ["N", 0.3333, 0.5, 0.123], ["N", 0.5, 0.8333, 0.123], ["N", 0.5, 0.3333, 0.123], ["N", 0.6667, 0.6667, 0.123], ["N", 0.8333, 1.0, 0.123], ["N", 0.6667, 0.1667, 0.123], ["N", 0.8333, 0.5, 0.123], ["N", 0.0, 0.8333, 0.123], ["N", 1.0, 0.3333, 0.123], ["Ga", 0.1667, 0.6667, 0.1643], ["Ga", 0.3333, 1.0, 0.1643], ["Ga", 0.1667, 0.1667, 0.1643], ["Ga", 0.3333, 0.5, 0.1643], ["Ga", 0.5, 0.8333, 0.1643], ["Ga", 0.5, 0.3333, 0.1643], ["Ga", 0.6667, 0.6667, 0.1643], ["Ga", 0.8333, 1.0, 0.1643], ["Ga", 0.6667, 0.1667, 0.1643], ["Ga", 0.8333, 0.5, 0.1643], ["Ga", 0.0, 0.8333, 0.1643], ["Ga", 1.0, 0.3333, 0.1643], ["N", 0.0, 0.5, 0.1778], ["N", 0.1667, 0.8333, 0.1778], ["N", 0.0, 0.0, 0.1778], ["N", 0.1667, 0.3333, 0.1778], ["N", 0.3333, 0.6667, 0.1778], ["N", 0.3333, 0.1667, 0.1778], ["N", 0.5, 0.5, 0.1778], ["N", 0.6667, 0.8333, 0.1778], ["N", 0.5, 0.0, 0.1778], ["N", 0.6667, 0.3333, 0.1778], ["N", 0.8333, 0.6667, 0.1778], ["N", 0.8333, 0.1667, 0.1778], ["Ga", 0.0, 0.5, 0.2191], ["Ga", 0.1667, 0.8333, 0.2191], ["Ga", 0.0, 0.0, 0.2191], ["Ga", 0.1667, 0.3333, 0.2191], ["Ga", 0.3333, 0.6667, 0.2191], ["Ga", 0.3333, 0.1667, 0.2191], ["Ga", 0.5, 0.5, 0.2191], ["Ga", 0.6667, 0.8333, 0.2191], ["Ga", 0.5, 0.0, 0.2191], ["Ga", 0.6667, 0.3333, 0.2191], ["Ga", 0.8333, 0.6667, 0.2191], ["Ga", 0.8333, 0.1667, 0.2191], ["N", 0.1667, 0.6667, 0.2326], ["N", 0.3333, 1.0, 0.2326], ["N", 0.1667, 0.1667, 0.2326], ["N", 0.3333, 0.5, 0.2326], ["N", 0.5, 0.8333, 0.2326], ["N", 0.5, 0.3333, 0.2326], ["N", 0.6667, 0.6667, 0.2326], ["N", 0.8333, 1.0, 0.2326], ["N", 0.6667, 0.1667, 0.2326], ["N", 0.8333, 0.5, 0.2326], ["N", 0.0, 0.8333, 0.2326], ["N", 1.0, 0.3333, 0.2326], ["H", 0.3333, 1.0, 0.2541], ["H", 0.1667, 0.1667, 0.2541], ["H", 0.3333, 0.5, 0.2541], ["H", 0.5, 0.8333, 0.2541], ["H", 0.6667, 0.6667, 0.2541], ["H", 0.6667, 0.1667, 0.2541], ["H", 0.8333, 0.5, 0.2541], ["H", 0.0, 0.8333, 0.2541], ["H", 1.0, 0.3333, 0.2541], ["O", 0.1696, 0.4938, 0.7245], ["O", 0.978, 0.4871, 0.6307], ["Ta", 0.1688, 0.944, 0.8153], ["O", 0.2106, 0.6055, 0.8487], ["O", 0.3693, 0.9966, 0.6763], ["Ta", 0.3701, 0.9275, 0.7559], ["Ta", 0.6319, 0.8082, 0.7449], ["O", 0.6991, 0.3721, 0.9607], ["O", 0.6906, 0.6677, 0.6807], ["O", 0.6332, 0.4712, 0.7342], ["Ta", 0.9981, 0.8473, 0.9421], ["O", 0.7682, 0.7639, 0.7313], ["O", 0.9721, 0.9724, 0.9637], ["O", 0.3118, 0.4248, 0.7499], ["Ta", 0.7693, 0.6074, 0.7137], ["Ta", 0.0967, 0.5436, 0.8816], ["Mg", 0.8703, 0.3141, 0.7884], ["Ta", 0.3417, 0.3182, 0.6532], ["O", 0.1343, 0.8113, 0.9597], ["O", 0.0241, 0.2415, 0.6901], ["O", 0.166, 0.2961, 0.6318], ["O", 0.9185, 0.455, 0.9087], ["O", 0.6859, 0.1961, 0.9158], ["O", 0.3739, 0.0147, 0.9078], ["O", 0.244, 0.7325, 0.744], ["O", 0.1004, 0.7397, 0.8104], ["Mg", 0.322, 0.6093, 0.6904], ["O", 0.2191, 0.7088, 0.681], ["Ta", 0.4416, 0.4313, 0.8918], ["O", 0.2835, 0.6083, 0.7927], ["O", 0.8802, 0.1745, 0.63], ["O", 0.9315, 0.1782, 0.8032], ["Ta", 0.6646, 0.8104, 0.6658], ["O", 0.8062, 0.5028, 0.6822], ["Ta", 0.3321, 0.8282, 0.6514], ["O", 0.9927, 0.9939, 0.629], ["O", 0.4698, 0.397, 0.8013], ["O", 0.9951, 0.4921, 0.9622], ["O", 0.6698, 0.8017, 0.6278], ["O", 0.7289, 0.4299, 0.8533], ["O", 0.4885, 0.7935, 0.6703], ["Ta", 0.8261, 0.4946, 0.6444], ["O", 0.4405, 0.5009, 0.855], ["Ta", 0.1167, 0.5791, 0.8125], ["Mg", 0.0303, 0.8582, 0.6472], ["Mg", 0.9986, 0.9231, 0.8764], ["O", 0.1616, 0.935, 0.8543], ["O", 0.4873, 0.85, 0.7631], ["O", 0.9266, 0.7676, 0.9063], ["O", 0.2146, 0.6451, 0.9095], ["Ta", 0.831, 0.3413, 0.9402], ["O", 0.5287, 0.6461, 0.7678], ["O", 0.8618, 0.6695, 0.63], ["O", 0.8346, 0.2879, 0.7401], ["Ta", 0.9533, 0.0638, 0.7789], ["O", 0.4455, 0.3204, 0.9263], ["O", 0.4769, 0.6038, 0.9099], ["O", 0.6672, 0.338, 0.6295], ["Ta", 0.8174, 0.6021, 0.875], ["O", 0.6562, 0.5194, 0.9006], ["O", 0.252, 0.9568, 0.7293], ["O", 0.6841, 0.9703, 0.7188], ["O", 0.1163, 0.0297, 0.9171], ["Ta", 0.3311, 0.6109, 0.7548], ["O", 0.1812, 0.2993, 0.9605], ["Mg", 0.9896, 0.486, 0.738], ["Ta", 0.3523, 0.335, 0.8312], ["O", 0.463, 0.6924, 0.7209], ["O", 0.2531, 0.3316, 0.9032], ["O", 0.6869, 0.2433, 0.8028], ["O", 0.5159, 0.5534, 0.9623], ["O", 0.3615, 0.188, 0.628], ["O", 0.0007, 0.6337, 0.8679], ["O", 0.4955, 0.0174, 0.9637], ["Ta", 0.1739, 0.3116, 0.7187], ["O", 0.8472, 0.2052, 0.9608], ["O", 0.0332, 0.1763, 0.7476], ["O", 0.994, 0.0799, 0.8586], ["O", 0.8315, 0.9775, 0.672], ["O", 0.7963, 0.1714, 0.8528], ["O", 0.5098, 0.106, 0.8504], ["Ta", 0.5232, 0.0273, 0.9255], ["O", 0.0536, 0.3525, 0.8794], ["O", 0.656, 0.8342, 0.962], ["O", 0.2523, 0.1951, 0.7213], ["O", 0.1662, 0.1329, 0.6684], ["Mg", 0.5243, 0.1629, 0.655], ["O", 0.9685, 0.4093, 0.8279], ["Ta", 0.4964, 0.7073, 0.9422], ["O", 0.3349, 0.6745, 0.9631], ["Mg", 0.1326, 0.7641, 0.7117], ["O", 0.089, 0.8868, 0.6863], ["O", 0.7697, 0.9399, 0.7716], ["O", 0.3202, 0.6885, 0.6273], ["Mg", 0.3466, 0.0704, 0.8714], ["O", 0.021, 0.4938, 0.7772], ["O", 0.4686, 0.4728, 0.6313], ["Ta", 0.6823, 0.2444, 0.8411], ["Ta", 0.9941, 0.2367, 0.8477], ["O", 0.0265, 0.9545, 0.7934], ["O", 0.3204, 0.9597, 0.7905], ["O", 0.3941, 0.2645, 0.8662], ["Mg", 0.1599, 0.6525, 0.9467], ["O", 0.524, 0.8618, 0.9178], ["O", 0.9431, 0.6315, 0.7261], ["O", 0.1824, 0.8387, 0.6299], ["O", 0.5242, 0.094, 0.7393], ["Mg", 0.6322, 0.4907, 0.9419], ["Ta", 0.6901, 0.1447, 0.7194], ["Ta", 0.9907, 0.14, 0.6547], ["O", 0.1776, 0.3262, 0.8272], ["Mg", 0.4971, 0.452, 0.7636], ["O", 0.4896, 0.9936, 0.6303], ["Ta", 0.2569, 0.0619, 0.6948], ["Ta", 0.2439, 0.2108, 0.9352], ["O", 0.8382, 0.6815, 0.9595], ["O", 0.8294, 0.7438, 0.8549], ["O", 0.3003, 0.4163, 0.6854], ["O", 0.6743, 0.1936, 0.6839], ["O", 0.2731, 0.1383, 0.8174], ["O", 0.2981, 0.129, 0.9639], ["O", 0.4277, 0.2508, 0.6789]]}, "structure_after_r2scan": {"lattice_angstrom": [[9.567, 5.524, 0.0], [-9.567, 5.524, 0.0], [0.0, 0.0, 47.424]], "sites_fractional": [["Ga", 0.0034, 0.4999, 0.5916], ["Ga", 0.1704, 0.8344, 0.5914], ["Ga", 0.0021, 0.0036, 0.5913], ["Ga", 0.1682, 0.3313, 0.5926], ["Ga", 0.3329, 0.6674, 0.5909], ["Ga", 0.3319, 0.165, 0.5906], ["Ga", 0.4994, 0.4986, 0.5922], ["Ga", 0.6668, 0.833, 0.5928], ["Ga", 0.4997, 0.9982, 0.5921], ["Ga", 0.662, 0.3294, 0.5895], ["Ga", 0.8363, 0.6715, 0.59], ["Ga", 0.837, 0.1676, 0.5918], ["N", 0.1645, 0.6661, 0.5775], ["N", 0.3351, 0.0002, 0.5775], ["N", 0.1669, 0.1675, 0.5772], ["N", 0.333, 0.4997, 0.5788], ["N", 0.5024, 0.8334, 0.5782], ["N", 0.4996, 0.3339, 0.5772], ["N", 0.6664, 0.6658, 0.5788], ["N", 0.8325, 0.9987, 0.5783], ["N", 0.6687, 0.1654, 0.5787], ["N", 0.8332, 0.4999, 0.5786], ["N", 0.0032, 0.8364, 0.5782], ["N", 0.0038, 0.3349, 0.5784], ["Ga", 0.1662, 0.6667, 0.5367], ["Ga", 0.3337, 0.0001, 0.5368], ["Ga", 0.1667, 0.167, 0.5367], ["Ga", 0.3328, 0.4996, 0.5374], ["Ga", 0.5007, 0.8337, 0.5372], ["Ga", 0.4995, 0.3336, 0.5366], ["Ga", 0.666, 0.6666, 0.5372], ["Ga", 0.833, 0.9995, 0.5372], ["Ga", 0.6668, 0.1657, 0.5371], ["Ga", 0.8337, 0.5001, 0.5369], ["Ga", 0.0012, 0.8345, 0.5369], ["Ga", 0.0011, 0.3337, 0.5372], ["N", 0.0, 0.5, 0.5234], ["N", 0.1667, 0.8333, 0.5234], ["N", 0.0, 0.0, 0.5234], ["N", 0.1667, 0.3333, 0.5234], ["N", 0.3333, 0.6667, 0.5234], ["N", 0.3333, 0.1667, 0.5234], ["N", 0.5, 0.5, 0.5234], ["N", 0.6667, 0.8333, 0.5234], ["N", 0.5, 0.0, 0.5234], ["N", 0.6667, 0.3333, 0.5234], ["N", 0.8333, 0.6667, 0.5234], ["N", 0.8333, 0.1667, 0.5234], ["Ga", 0.0, 0.5, 0.4821], ["Ga", 0.1667, 0.8333, 0.4821], ["Ga", 0.0, 0.0, 0.4821], ["Ga", 0.1667, 0.3333, 0.4821], ["Ga", 0.3333, 0.6667, 0.4821], ["Ga", 0.3333, 0.1667, 0.4821], ["Ga", 0.5, 0.5, 0.4821], ["Ga", 0.6667, 0.8333, 0.4821], ["Ga", 0.5, 0.0, 0.4821], ["Ga", 0.6667, 0.3333, 0.4821], ["Ga", 0.8333, 0.6667, 0.4821], ["Ga", 0.8333, 0.1667, 0.4821], ["N", 0.1667, 0.6667, 0.4686], ["N", 0.3333, 1.0, 0.4686], ["N", 0.1667, 0.1667, 0.4686], ["N", 0.3333, 0.5, 0.4686], ["N", 0.5, 0.8333, 0.4686], ["N", 0.5, 0.3333, 0.4686], ["N", 0.6667, 0.6667, 0.4686], ["N", 0.8333, 1.0, 0.4686], ["N", 0.6667, 0.1667, 0.4686], ["N", 0.8333, 0.5, 0.4686], ["N", 0.0, 0.8333, 0.4686], ["N", 1.0, 0.3333, 0.4686], ["Ga", 0.1667, 0.6667, 0.4273], ["Ga", 0.3333, 1.0, 0.4273], ["Ga", 0.1667, 0.1667, 0.4273], ["Ga", 0.3333, 0.5, 0.4273], ["Ga", 0.5, 0.8333, 0.4273], ["Ga", 0.5, 0.3333, 0.4273], ["Ga", 0.6667, 0.6667, 0.4273], ["Ga", 0.8333, 1.0, 0.4273], ["Ga", 0.6667, 0.1667, 0.4273], ["Ga", 0.8333, 0.5, 0.4273], ["Ga", 0.0, 0.8333, 0.4273], ["Ga", 1.0, 0.3333, 0.4273], ["N", 0.0, 0.5, 0.4138], ["N", 0.1667, 0.8333, 0.4138], ["N", 0.0, 0.0, 0.4138], ["N", 0.1667, 0.3333, 0.4138], ["N", 0.3333, 0.6667, 0.4138], ["N", 0.3333, 0.1667, 0.4138], ["N", 0.5, 0.5, 0.4138], ["N", 0.6667, 0.8333, 0.4138], ["N", 0.5, 0.0, 0.4138], ["N", 0.6667, 0.3333, 0.4138], ["N", 0.8333, 0.6667, 0.4138], ["N", 0.8333, 0.1667, 0.4138], ["Ga", 0.0, 0.5, 0.3726], ["Ga", 0.1667, 0.8333, 0.3726], ["Ga", 0.0, 0.0, 0.3726], ["Ga", 0.1667, 0.3333, 0.3726], ["Ga", 0.3333, 0.6667, 0.3726], ["Ga", 0.3333, 0.1667, 0.3726], ["Ga", 0.5, 0.5, 0.3726], ["Ga", 0.6667, 0.8333, 0.3726], ["Ga", 0.5, 0.0, 0.3726], ["Ga", 0.6667, 0.3333, 0.3726], ["Ga", 0.8333, 0.6667, 0.3726], ["Ga", 0.8333, 0.1667, 0.3726], ["N", 0.1667, 0.6667, 0.3591], ["N", 0.3333, 1.0, 0.3591], ["N", 0.1667, 0.1667, 0.3591], ["N", 0.3333, 0.5, 0.3591], ["N", 0.5, 0.8333, 0.3591], ["N", 0.5, 0.3333, 0.3591], ["N", 0.6667, 0.6667, 0.3591], ["N", 0.8333, 1.0, 0.3591], ["N", 0.6667, 0.1667, 0.3591], ["N", 0.8333, 0.5, 0.3591], ["N", 0.0, 0.8333, 0.3591], ["N", 1.0, 0.3333, 0.3591], ["H", 0.3333, 1.0, 0.3376], ["H", 0.1667, 0.1667, 0.3376], ["H", 0.3333, 0.5, 0.3376], ["H", 0.5, 0.8333, 0.3376], ["H", 0.6667, 0.6667, 0.3376], ["H", 0.6667, 0.1667, 0.3376], ["H", 0.8333, 0.5, 0.3376], ["H", 0.0, 0.8333, 0.3376], ["H", 1.0, 0.3333, 0.3376], ["Ga", 0.9975, 0.4964, 0.0012], ["Ga", 0.1646, 0.8343, 0.9993], ["Ga", 0.9978, 0.9998, 0.0012], ["Ga", 0.1672, 0.3279, 0.9981], ["Ga", 0.3336, 0.6665, 0.0024], ["Ga", 0.3295, 0.1625, 0.0004], ["Ga", 0.4999, 0.5055, 0.9997], ["Ga", 0.6679, 0.8339, 0.0002], ["Ga", 0.4984, 0.0005, 0.0007], ["Ga", 0.6676, 0.3362, 0.9998], ["Ga", 0.833, 0.6679, 0.9988], ["Ga", 0.8354, 0.1683, 0.0002], ["N", 0.1653, 0.6676, 0.013], ["N", 0.3305, 0.9965, 0.0139], ["N", 0.1644, 0.1643, 0.0144], ["N", 0.3304, 0.4971, 0.0135], ["N", 0.5007, 0.8347, 0.014], ["N", 0.4992, 0.3347, 0.012], ["N", 0.669, 0.6683, 0.0139], ["N", 0.8313, 0.0013, 0.0136], ["N", 0.6669, 0.1691, 0.0131], ["N", 0.8328, 0.5019, 0.0136], ["N", 0.9994, 0.8322, 0.0137], ["N", 0.004, 0.3327, 0.0136], ["Ga", 0.1663, 0.6673, 0.0546], ["Ga", 0.3324, 0.9992, 0.0548], ["Ga", 0.1662, 0.1668, 0.0548], ["Ga", 0.3324, 0.4985, 0.0546], ["Ga", 0.5007, 0.834, 0.0549], ["Ga", 0.5, 0.3337, 0.054], ["Ga", 0.6675, 0.667, 0.0546], ["Ga", 0.8329, 0.0002, 0.0547], ["Ga", 0.6669, 0.1673, 0.0545], ["Ga", 0.8331, 0.5008, 0.0546], ["Ga", 0.9998, 0.8328, 0.0546], ["Ga", 0.0014, 0.333, 0.0545], ["N", 0.0, 0.5, 0.0683], ["N", 0.1667, 0.8333, 0.0683], ["N", 0.0, 0.0, 0.0683], ["N", 0.1667, 0.3333, 0.0683], ["N", 0.3333, 0.6667, 0.0683], ["N", 0.3333, 0.1667, 0.0683], ["N", 0.5, 0.5, 0.0683], ["N", 0.6667, 0.8333, 0.0683], ["N", 0.5, 0.0, 0.0683], ["N", 0.6667, 0.3333, 0.0683], ["N", 0.8333, 0.6667, 0.0683], ["N", 0.8333, 0.1667, 0.0683], ["Ga", 0.0, 0.5, 0.1095], ["Ga", 0.1667, 0.8333, 0.1095], ["Ga", 0.0, 0.0, 0.1095], ["Ga", 0.1667, 0.3333, 0.1095], ["Ga", 0.3333, 0.6667, 0.1095], ["Ga", 0.3333, 0.1667, 0.1095], ["Ga", 0.5, 0.5, 0.1095], ["Ga", 0.6667, 0.8333, 0.1095], ["Ga", 0.5, 0.0, 0.1095], ["Ga", 0.6667, 0.3333, 0.1095], ["Ga", 0.8333, 0.6667, 0.1095], ["Ga", 0.8333, 0.1667, 0.1095], ["N", 0.1667, 0.6667, 0.123], ["N", 0.3333, 1.0, 0.123], ["N", 0.1667, 0.1667, 0.123], ["N", 0.3333, 0.5, 0.123], ["N", 0.5, 0.8333, 0.123], ["N", 0.5, 0.3333, 0.123], ["N", 0.6667, 0.6667, 0.123], ["N", 0.8333, 1.0, 0.123], ["N", 0.6667, 0.1667, 0.123], ["N", 0.8333, 0.5, 0.123], ["N", 0.0, 0.8333, 0.123], ["N", 1.0, 0.3333, 0.123], ["Ga", 0.1667, 0.6667, 0.1643], ["Ga", 0.3333, 1.0, 0.1643], ["Ga", 0.1667, 0.1667, 0.1643], ["Ga", 0.3333, 0.5, 0.1643], ["Ga", 0.5, 0.8333, 0.1643], ["Ga", 0.5, 0.3333, 0.1643], ["Ga", 0.6667, 0.6667, 0.1643], ["Ga", 0.8333, 1.0, 0.1643], ["Ga", 0.6667, 0.1667, 0.1643], ["Ga", 0.8333, 0.5, 0.1643], ["Ga", 0.0, 0.8333, 0.1643], ["Ga", 1.0, 0.3333, 0.1643], ["N", 0.0, 0.5, 0.1778], ["N", 0.1667, 0.8333, 0.1778], ["N", 0.0, 0.0, 0.1778], ["N", 0.1667, 0.3333, 0.1778], ["N", 0.3333, 0.6667, 0.1778], ["N", 0.3333, 0.1667, 0.1778], ["N", 0.5, 0.5, 0.1778], ["N", 0.6667, 0.8333, 0.1778], ["N", 0.5, 0.0, 0.1778], ["N", 0.6667, 0.3333, 0.1778], ["N", 0.8333, 0.6667, 0.1778], ["N", 0.8333, 0.1667, 0.1778], ["Ga", 0.0, 0.5, 0.2191], ["Ga", 0.1667, 0.8333, 0.2191], ["Ga", 0.0, 0.0, 0.2191], ["Ga", 0.1667, 0.3333, 0.2191], ["Ga", 0.3333, 0.6667, 0.2191], ["Ga", 0.3333, 0.1667, 0.2191], ["Ga", 0.5, 0.5, 0.2191], ["Ga", 0.6667, 0.8333, 0.2191], ["Ga", 0.5, 0.0, 0.2191], ["Ga", 0.6667, 0.3333, 0.2191], ["Ga", 0.8333, 0.6667, 0.2191], ["Ga", 0.8333, 0.1667, 0.2191], ["N", 0.1667, 0.6667, 0.2326], ["N", 0.3333, 1.0, 0.2326], ["N", 0.1667, 0.1667, 0.2326], ["N", 0.3333, 0.5, 0.2326], ["N", 0.5, 0.8333, 0.2326], ["N", 0.5, 0.3333, 0.2326], ["N", 0.6667, 0.6667, 0.2326], ["N", 0.8333, 1.0, 0.2326], ["N", 0.6667, 0.1667, 0.2326], ["N", 0.8333, 0.5, 0.2326], ["N", 0.0, 0.8333, 0.2326], ["N", 1.0, 0.3333, 0.2326], ["H", 0.3333, 1.0, 0.2541], ["H", 0.1667, 0.1667, 0.2541], ["H", 0.3333, 0.5, 0.2541], ["H", 0.5, 0.8333, 0.2541], ["H", 0.6667, 0.6667, 0.2541], ["H", 0.6667, 0.1667, 0.2541], ["H", 0.8333, 0.5, 0.2541], ["H", 0.0, 0.8333, 0.2541], ["H", 1.0, 0.3333, 0.2541], ["O", 0.159, 0.4818, 0.7184], ["O", 0.9775, 0.4902, 0.631], ["Ta", 0.1619, 0.9397, 0.8118], ["O", 0.1982, 0.6067, 0.8474], ["O", 0.3719, 0.0017, 0.6771], ["Ta", 0.375, 0.928, 0.7556], ["Ta", 0.6037, 0.7836, 0.7468], ["O", 0.698, 0.3676, 0.96], ["O", 0.6884, 0.6821, 0.6832], ["O", 0.6208, 0.46, 0.7321], ["Ta", 0.9935, 0.8445, 0.941], ["O", 0.7549, 0.7476, 0.7357], ["O", 0.9702, 0.9698, 0.9632], ["O", 0.2744, 0.4005, 0.75], ["Ta", 0.7617, 0.6055, 0.7149], ["Ta", 0.0928, 0.5311, 0.8819], ["Mg", 0.8902, 0.3091, 0.781], ["Ta", 0.3475, 0.3276, 0.6527], ["O", 0.1303, 0.806, 0.9586], ["O", 0.0141, 0.2619, 0.687], ["O", 0.17, 0.3034, 0.6319], ["O", 0.9279, 0.4299, 0.9091], ["O", 0.6839, 0.1848, 0.9168], ["O", 0.3774, 0.0117, 0.9034], ["O", 0.2451, 0.7403, 0.7437], ["O", 0.0903, 0.7286, 0.807], ["Mg", 0.3113, 0.6116, 0.6901], ["O", 0.2093, 0.716, 0.6814], ["Ta", 0.4376, 0.4241, 0.8894], ["O", 0.3009, 0.6313, 0.7935], ["O", 0.8746, 0.1778, 0.6297], ["O", 0.9523, 0.1753, 0.7964], ["Ta", 0.6643, 0.8286, 0.6704], ["O", 0.8035, 0.507, 0.6815], ["Ta", 0.3286, 0.831, 0.6522], ["O", 0.0107, 0.0089, 0.6301], ["O", 0.466, 0.3833, 0.7981], ["O", 0.9916, 0.4871, 0.9625], ["O", 0.6692, 0.8187, 0.6314], ["O", 0.7424, 0.4425, 0.8473], ["O", 0.4767, 0.7938, 0.6713], ["Ta", 0.8238, 0.4969, 0.644], ["O", 0.4409, 0.4965, 0.8527], ["Ta", 0.1244, 0.5813, 0.8106], ["Mg", 0.0276, 0.8615, 0.6486], ["Mg", 0.0045, 0.9249, 0.8744], ["O", 0.1658, 0.9306, 0.8509], ["O", 0.5049, 0.8711, 0.7642], ["O", 0.9161, 0.7705, 0.9056], ["O", 0.2174, 0.6237, 0.9096], ["Ta", 0.8301, 0.3296, 0.9408], ["O", 0.5027, 0.621, 0.7673], ["O", 0.8594, 0.6727, 0.6302], ["O", 0.8361, 0.2681, 0.7377], ["Ta", 0.9509, 0.0475, 0.7715], ["O", 0.4422, 0.3123, 0.9238], ["O", 0.4885, 0.5993, 0.9091], ["O", 0.6643, 0.3377, 0.6296], ["Ta", 0.8142, 0.6024, 0.8717], ["O", 0.6557, 0.5075, 0.8975], ["O", 0.2553, 0.9673, 0.7304], ["O", 0.6663, 0.9335, 0.7121], ["O", 0.1154, 0.0297, 0.9165], ["Ta", 0.2862, 0.5791, 0.755], ["O", 0.1794, 0.2977, 0.9601], ["Mg", 0.9811, 0.468, 0.7309], ["Ta", 0.3492, 0.3324, 0.8279], ["O", 0.4307, 0.6794, 0.7238], ["O", 0.2528, 0.338, 0.9031], ["O", 0.704, 0.2554, 0.7944], ["O", 0.5117, 0.5428, 0.9617], ["O", 0.3435, 0.1825, 0.6285], ["O", 0.9968, 0.6287, 0.873], ["O", 0.4838, 0.0086, 0.9626], ["Ta", 0.1749, 0.3028, 0.7131], ["O", 0.8469, 0.1969, 0.9618], ["O", 0.0292, 0.1454, 0.7382], ["O", 0.0008, 0.0788, 0.8538], ["O", 0.8463, 0.9872, 0.6724], ["O", 0.7995, 0.1713, 0.8452], ["O", 0.5246, 0.1333, 0.843], ["Ta", 0.5166, 0.0186, 0.9243], ["O", 0.053, 0.3465, 0.8725], ["O", 0.6485, 0.8235, 0.9618], ["O", 0.2917, 0.2212, 0.7232], ["O", 0.1673, 0.1645, 0.6766], ["Mg", 0.5266, 0.1636, 0.6555], ["O", 0.9642, 0.4068, 0.8196], ["Ta", 0.492, 0.6971, 0.9413], ["O", 0.3316, 0.6662, 0.9629], ["Mg", 0.1273, 0.7735, 0.713], ["O", 0.0948, 0.905, 0.6873], ["O", 0.7627, 0.9427, 0.7669], ["O", 0.3144, 0.6891, 0.628], ["Mg", 0.3596, 0.0702, 0.8661], ["O", 0.0733, 0.4888, 0.769], ["O", 0.4779, 0.4768, 0.6309], ["Ta", 0.7, 0.2605, 0.8325], ["Ta", 0.995, 0.2291, 0.8409], ["O", 0.0162, 0.9355, 0.788], ["O", 0.3214, 0.9606, 0.7904], ["O", 0.3795, 0.2555, 0.8638], ["Mg", 0.157, 0.6447, 0.9459], ["O", 0.518, 0.8531, 0.9175], ["O", 0.9371, 0.6246, 0.7263], ["O", 0.1782, 0.8414, 0.6304], ["O", 0.5279, 0.0855, 0.7348], ["Mg", 0.627, 0.4821, 0.9395], ["Ta", 0.6917, 0.1209, 0.7167], ["Ta", 0.9899, 0.1516, 0.6543], ["O", 0.1844, 0.3412, 0.823], ["Mg", 0.4638, 0.4184, 0.7586], ["O", 0.4856, 0.9964, 0.6305], ["Ta", 0.2675, 0.0743, 0.6966], ["Ta", 0.2419, 0.2103, 0.9342], ["O", 0.8375, 0.6793, 0.9593], ["O", 0.8407, 0.7522, 0.8525], ["O", 0.3145, 0.431, 0.684], ["O", 0.6792, 0.1819, 0.6825], ["O", 0.2498, 0.1335, 0.814], ["O", 0.2972, 0.131, 0.9633], ["O", 0.4342, 0.2575, 0.6775]]}, "definitions": "The barrier for holes is the channel's valence edge less the insulator's, and that for electrons is the insulator's conduction edge less the channel's. By our own rule, the glass's valence edge passes over one filled level for every 20 anions, which in oxides usually puts it 0.2 to 0.7 eV under the highest, and with nitrogen can put it further. Its conduction edge passes over up to as many empty levels that are spread over fewer than ten atoms.", "run_times": ["r²SCAN and HSE06 on the channel's crystal (4 atoms): 11 s on 16 vCPUs (Intel Xeon).", "melt, quench and vibrations of the glass with PET-MAD, 6 runs (104 atoms): 2,149 to 2,491 s each on 4 vCPUs (AMD EPYC).", "r²SCAN relaxation of the glass in the DFT code, 6 runs (104 atoms): 191 to 600 s each on 16 vCPUs (AMD EPYC, Intel Xeon).", "levels of the glass in the DFT code, once with HSE06 and twice with dielectric-dependent PBE0, 6 runs (104 atoms): 211 to 455 s each on 16 vCPUs (AMD EPYC, Intel Xeon).", "melt and quench of the insulator on the channel with PET-MAD, 10 runs (290 atoms): 574 to 5,122 s each on 16 vCPUs (AMD EPYC, Intel Xeon).", "r²SCAN relaxation of the stack in the DFT code, 10 runs (380 atoms): 436 to 2,173 s each on 16 vCPUs (AMD EPYC, Intel Xeon)."]}